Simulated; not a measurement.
{"formula": "CsZnPO4", "space_group": "Pnma", "property": "large polarons", "method": {"name": "r²SCAN, by Fröhlich's model and Feynman's solution of it, from the band masses, the Born charges and the vibrations at Γ", "program": "dft", "known_error": "In our tests on six simple semiconductors and halides, the electrons' coupling lay within 20% of the value that follows from measurements in five (listed by Devreese, arXiv:cond-mat/0004497) and was half of it in CuCl (whose measured phonon we took from memory), and holes, edges of d or f bands and compounds of Pb, Bi or Po weren't tested."}, "notes": ["The remaining notes are on the crystal's structure and ground state.", "The gap in r²SCAN is typically 20 to 30% too narrow, by our tests."], "caution": "The crystal's structure or ground state is in some doubt; see the notes after the results.", "values": {"electron_frohlich_coupling": null, "electron_polaron_binding_meV": null, "electron_polaron_mass_m_e": null, "hole_frohlich_coupling": null, "hole_polaron_binding_meV": null, "hole_polaron_mass_m_e": null, "mean_longitudinal_polar_phonon_meV": null}, "structure": {"cell": {"a": 8.806, "b": 5.523, "c": 9.723}, "sites": [["Cs", "4c", 0.0046, 0.25, 0.2084], ["Zn", "4c", 0.3231, 0.25, 0.9175], ["P", "4c", 0.2129, 0.25, 0.5775], ["O", "4c", 0.0398, 0.25, 0.5782], ["O", "4c", 0.2764, 0.25, 0.7238], ["O", "8d", 0.2257, 0.5245, 1.0015]], "relaxed_in": "r²SCAN", "starting_structure": "a calculated one from the Materials Project"}, "ground_state": {"method": "r²SCAN", "program": "dft", "energy_above_hull_meV_per_atom": 15, "magnetic_order": "none"}, "notes_on_the_results": {"notes": ["A vibration at Γ is imaginary, at 79i cm⁻¹, so the crystal would distort. That vibration's kinetic energy is 98% O. The model can't be solved with that vibration. ε∞, which doesn't depend on the vibrations, is 2.59.", "The remaining notes are on the crystal's structure and ground state.", "The crystal lies 15 meV per atom above another structure of this formula, one from the Materials Project in space group P2_1/c."]}, "run_times": {"this_property": ["r²SCAN DFPT Γ-point phonons, permittivity and Born charges with their ground state (28 atoms, 24 k-points, further k-points of its own for the field's response): 93 s on 16 vCPUs (Intel Xeon).", "r²SCAN single point with band energies, 3 runs (28 atoms, 24 k-points): from 20 s (bands at 56 k-points) to 32 s (bands at 98 k-points) on 16 vCPUs (Intel Xeon), summing to 72 s.", "r²SCAN single point with band energies (28 atoms, 24 k-points, bands at 11 k-points): 35 s on 4 vCPUs (Intel Xeon).", "Together these used 46 vCPU-minutes."]}}